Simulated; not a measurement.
{"formula": "Sr2Rh3PdBi4", "space_group": "P-4m2", "property": "relaxed structure and formation energy", "method": {"name": "r²SCAN+rVV10", "program": "our DFT code"}, "notes": ["A learned potential took the relaxation's first steps, and DFT finished it. No distortion of lower symmetry was looked for, except any that an order of spins or orbitals brings, so the crystal may be unstable against one.", "The values with spin–orbit coupling rest on a further run, with no atom moved. All the others leave it out. In our tests on four compounds of Pb, formation energies lay 0.12 eV per atom below measured enthalpies on average without the coupling, and 0.03 below with it.", "The hull is built from a list of measured and predicted phases of these elements, in the same method. Most of those were relaxed by a learned potential and then loosely by DFT, which in a few left the potential's cell as it was.", "In our tests the cohesive energies of 22 transition metals missed by 0.4 eV per atom on average, and a compound carries its elements' errors in proportion.", "Without spin–orbit coupling, which lowers free atoms of Tl, Pb, Bi and Po, the cohesive energy is too high.", "The states at the Fermi level are averaged over about 0.1 eV.", "A label such as Rh1 counts that element's sites, in the structure's order.", "Our list of phases has no other structure of this formula, so none was compared."], "values": {"formation_energy_eV_per_atom": -0.504, "energy_above_hull_meV_per_atom": 32, "cohesive_energy_eV_per_atom": 4.1, "band_gap_eV": 0.0, "states_at_fermi_level_per_eV_per_atom": 0.58, "unenhanced_sommerfeld_coefficient_mJ_per_K2_per_mol_of_atoms": 1.36, "density_g_per_cm3": 9.82, "volume_Å3_per_atom": 24.11, "magnetic_order": "none", "formation_energy_with_spin_orbit_eV_per_atom": -0.455, "band_gap_with_spin_orbit_eV": 0.0, "states_at_fermi_level_with_spin_orbit_per_eV_per_atom": 0.62, "dimensions_of_bonding": 3, "is_polar": false, "nearest_neighbours_Å": {"Rh–Bi": 2.65, "Pd–Bi": 2.73, "Sr–Rh": 3.51}, "neighbours": {"Sr": "6 Rh (2 at 3.51 and 4 at 3.66 Å), 2 Pd at 3.51 Å and 8 Bi (4 at 3.60 and 4 at 3.61 Å) [1 more Bi at 3.88 Å]", "Rh1": "4 Bi at 2.73 Å, 4 Pd at 3.39 Å and 4 Sr at 3.51 Å", "Rh2": "5 Bi (1 at 2.65 and 4 at 2.72 Å) and 4 Sr at 3.66 Å", "Pd": "4 Bi at 2.73 Å, 4 Rh at 3.39 Å and 4 Sr at 3.51 Å", "Bi1 and Bi2": "4 Rh at 2.72 Å, 4 Bi at 3.39 Å and 4 Sr at 3.60 Å", "Bi3": "3 Rh (1 at 2.65 and 2 at 2.73 Å), 2 Pd at 2.73 Å and 4 Sr at 3.61 Å [1 more Sr at 3.88 Å]"}, "lowest_mixture_of_other_formulas": [{"formula": "RhBi", "space_group": "P6_3/mmc", "share_of_atoms": 0.45, "formation_energy_eV_per_atom": -0.202, "structure_is_from": "the Materials Project"}, {"formula": "SrPdBi", "space_group": "Pnma", "share_of_atoms": 0.3, "formation_energy_eV_per_atom": -0.833, "structure_is_by_analogy": true}, {"formula": "Sr4Bi3", "space_group": "Pbam", "share_of_atoms": 0.175, "formation_energy_eV_per_atom": -1.121, "structure_is_by_analogy": true}, {"formula": "Rh", "share_of_atoms": 0.075}], "energy_above_that_mixture_meV_per_atom": 32}, "structure": {"cell": {"a": 4.79, "c": 10.507}, "sites": [["Sr", "2g", 0, 0.5, 0.2446], ["Rh", "1a", 0, 0, 0], ["Rh", "2g", 0, 0.5, 0.6228], ["Pd", "1b", 0.5, 0.5, 0], ["Bi", "1c", 0.5, 0.5, 0.5], ["Bi", "1d", 0, 0, 0.5], ["Bi", "2g", 0, 0.5, 0.8752]], "relaxed_in": "r²SCAN+rVV10", "before_relaxation": {"source": "a calculated one from the Alexandria database", "space_group": "P-4m2", "cell": {"a": 4.821, "c": 10.793}, "sites": [["Sr", "2g", 0, 0.5, 0.2434], ["Rh", "1a", 0, 0, 0], ["Rh", "2g", 0, 0.5, 0.6254], ["Pd", "1b", 0.5, 0.5, 0], ["Bi", "1c", 0.5, 0.5, 0.5], ["Bi", "1d", 0, 0, 0.5], ["Bi", "2g", 0, 0.5, 0.8748]]}}, "repeats": [{"of": "relaxation and ground state", "report": ["VASP relaxed Sr₂Rh₃PdBi₄ again in r²SCAN+rVV10, from our DFT code's structure but with its own starting spins, with VASP's own PAW files and energies of the elements. Our DFT code's values are in brackets.", "It has space group P-4m2, with a = 4.791 Å (4.790 Å), c = 10.539 Å (10.507 Å), and no atom shifted by more than 0.007 Å within the cell.", "Formation energy: −0.499 eV per atom (−0.504).", "Volume: 24.18 Å³ per atom (24.11).", "Gap: 0.00 eV (0.00)."], "run_times": {"this_calculation": ["The learned potential PET-OMat, finite-difference Hessian to precondition DFT's relaxation, 2 runs (10 atoms): 8 to 11 s each on 4 vCPUs (AMD EPYC)."]}}], "notes_on_the_results": {"notes": ["The formation energy is relative to fcc Sr (ferromagnetic in r²SCAN+rVV10, unlike the real metal; the moments lower that metal by about 8 meV per Sr atom), fcc Rh, fcc Pd (ferromagnetic in r²SCAN+rVV10, unlike the real metal; the moments lower that metal by about 10 meV per Pd atom) and rhombohedral Bi.", "The Sr₄Bi₃ in the mixture lies 22 meV per atom below a measured form, which is in space group I-43d (COD 4344124).", "No lower state came from starting with parallel or opposed spins."], "on_the_method": {"known_error": "On compounds with a large volume per atom in our tests, it missed measured formation enthalpies by 0.06 eV per atom and volumes by 1.7% on average. Its competing phases and elements may have used any of our builds. Put on one zero, their energies agreed within 0.13 meV per atom in nine of ten, but about one magnetic run in fifty ended in another state."}}, "run_times": {"relaxation_and_ground_state": ["The learned potential PET-MAD, first guess at the structure, which DFT may not use (10 atoms): 11 s on 4 vCPUs (AMD EPYC).", "Our DFT code, r²SCAN+rVV10 single point, 6 runs (10 atoms): from 11 s (128 k-points, light settings) to 29 s (384 k-points) on 4 vCPUs (AMD EPYC), summing to 2.2 min.", "Our DFT code, r²SCAN+rVV10 single point, 3 runs (20 atoms, 64 k-points, spin-polarised, light settings): 16 to 22 s each on 16 vCPUs (AMD EPYC), summing to 56 s.", "Our DFT code, r²SCAN+rVV10 relaxation, 2 runs (10 atoms, 5 steps): 13 s (192 k-points) and 13 s (384 k-points) on 16 vCPUs (AMD EPYC).", "Our DFT code, r²SCAN+rVV10 single point with band energies (10 atoms, 192 k-points, bands at 121 k-points): 16 s on 16 vCPUs (AMD EPYC).", "Our DFT code, r²SCAN+rVV10 single point with density of states (10 atoms, 72 k-points, 576-point k-mesh for the density of states): 12 s on 16 vCPUs (AMD EPYC).", "Our DFT code, r²SCAN+rVV10+SOC single point with density of states (10 atoms, 72 k-points, 576-point k-mesh for the density of states): 36 s on 16 vCPUs (Intel Xeon).", "Together these used 48 vCPU-minutes."]}}